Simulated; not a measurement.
{"material": "amorphous SiO₂/largely crystalline HfO₂ with an oxide layer of 75% Ba and 25% Ag", "family": "dipole layers between amorphous silica and largely crystalline hafnia", "design": {"dopant": "Ba", "codopant": "Ag", "share": 25}, "added_cations_1e14_per_cm2": {"Ag": 1.81, "Ba": 5.44}, "method": "Learned potentials made this structure. NEP89 quenched the two films, and PET-MAD relaxed them, and then, with every mass set to 25 u, melted the middle of the stack at 5000 K, held it at 3200 K for 4.5 ps, cooled it to 1400 K in 9 ps and then to 100 K, and relaxed it. r²SCAN at 500 eV (PAW, Γ point, dipole correction) then relaxed it for up to 12 steps, towards 0.12 eV/Å. Atoms tagged 0 stayed where the potentials put them, and those tagged 2 moved as one body. The undoped stacks' and crystalline oxides' values were calculated beforehand in the DFT code, with the same PAW files. A threshold shift is the vacuum step of a blank, which is the same stack with a layer of HfO₂, less this stack's.", "check_against_measurements": "This method missed its check: for six elements, differences between mean shifts were 0.32 V off, where 0.25 was allowed and predicting no change gives 0.44. That supports a large change's direction, and not its size. The other quantities are unchecked. No measured shift was compared for Ag. No measured shift was compared for Ba.", "limits": "There is no silicon channel, gate metal or fixed charge, and the layer was put at the interface by hand. The potentials have no explicit long-range electrostatics. PET-MAD's energies favour large dipoles more than r²SCAN's do, so it probably exaggerates differences between layers. The slab's free faces can set its gap. The melt's height is fixed by an assumed volume for each oxide, which the added thickness mostly repeats.", "note": "This is one small glass. Its step scatters from glass to glass by 0.6 to 1.2 V, depending on the layer, so only the mean of many is a prediction. A state's shares are as the DFT code divides it among the atoms, and another division would give other shares.", "zero_of_the_shifts": "The blank only adds HfO₂ to HfO₂, which should shift nothing, yet its vacuum step lies 0.26 ± 0.05 V from that of the stack with no layer, for an unknown cause. So the zero of these shifts is unsure by about that much, and those from the blank were mostly more negative than the measured ones.", "threshold_shift_of_all_cells_V": {"mean": -1.365, "standard_error": 0.095, "cells": 126, "mean_from_the_stack_with_no_layer": -1.102}, "r2SCAN": {"vacuum_step_hafnia_less_silica_eV": -0.901, "slab_gap_eV": 3.597, "highest_filled_state_shares": {"O": 0.42, "Si": 0.0, "Hf": 0.04, "Ba": 0.01, "Ag": 0.53}, "lowest_empty_state_shares": {"O": 0.51, "Si": 0.02, "Hf": 0.06, "Ba": 0.09, "Ag": 0.32}, "threshold_shift_V": -0.481, "largest_force_left_eV_per_angstrom": 0.071, "dopants": {"Ag": {"effective_coordination_number": 2.61, "oxygen_bond_angstrom": 2.229, "share_of_its_oxygens_on_Si": 0.2, "share_of_its_oxygens_on_Hf": 0.8}, "Ba": {"effective_coordination_number": 5.06, "oxygen_bond_angstrom": 2.687, "share_of_its_oxygens_on_Si": 0.46, "share_of_its_oxygens_on_Hf": 0.58}}, "Si_O_Si_bridges": 46, "oxygens_on_one_Si": 5, "O_O_bonds": 0}, "structure_from_the_learned_potentials": {"cell_angstrom": [10.5, 10.5, 30.0], "elements": "O O O O O O O O Si O Si O O O Si O Si O O Si O Si O O Si Si Si O O O Si O O O Si O Si O O O Si O O O O O O O O Si Si Si Si O Si O O O O Si O O Si O Si O Si O O O Si Si Hf O O Hf Hf O O O O Hf O O O O O Hf O Hf O O O O Hf O O Hf O Hf O Hf O O O O O O Hf O O O O Hf Hf Hf O Hf O O Hf O O O Hf O Hf O O O Hf Hf O O Hf O Hf O O O Hf O Hf O Ba O Ba O O Ba Ba O Ba Ag O Ba Ag O O", "tags": "001010101101101100101000000111100101010101101000101000101111001110101011212122221212212111121121211212122211222212112122112122122122112111121211111111111111111", "positions_angstrom": [[5.346, 7.885, 5.813], [6.791, 5.822, 6.214], [7.479, 5.391, 10.292], [0.037, 2.566, 7.029], [6.205, 6.096, 12.291], [3.437, 4.273, 8.448], [6.141, 4.689, 14.478], [1.665, 0.792, 6.061], [3.879, 9.714, 11.099], [9.482, 1.81, 10.081], [1.586, 2.216, 6.823], [8.178, 4.26, 12.919], [10.4, 8.798, 11.065], [2.336, 8.826, 7.56], [8.002, 0.998, 9.818], [1.563, 3.178, 10.204], [7.77, 0.373, 6.662], [4.191, 5.452, 6.19], [5.725, 3.579, 11.977], [1.474, 7.513, 8.036], [4.596, 1.581, 12.66], [8.383, 5.905, 6.483], [7.542, 0.557, 8.258], [5.347, 9.317, 8.01], [9.937, 8.491, 6.273], [5.214, 8.133, 9.124], [2.143, 9.734, 6.198], [10.451, 3.111, 12.218], [2.254, 9.665, 11.134], [4.067, 8.341, 10.198], [8.135, 0.384, 13.993], [5.153, 6.782, 8.209], [8.458, 3.424, 8.349], [4.651, 0.134, 14.926], [2.932, 2.97, 9.263], [4.506, 9.436, 12.586], [5.375, 6.476, 6.612], [8.273, 7.645, 11.837], [8.534, 5.994, 8.108], [4.664, 0.458, 10.469], [9.028, 3.075, 6.851], [6.791, 1.846, 10.498], [9.879, 4.499, 10.056], [8.937, 9.77, 6.363], [1.766, 7.24, 12.247], [9.098, 7.178, 5.737], [3.725, 9.862, 5.758], [1.899, 6.135, 7.256], [7.911, 0.042, 15.536], [8.52, 4.809, 9.219], [7.125, 6.77, 11.106], [2.922, 4.879, 7.017], [5.168, 9.394, 6.381], [10.449, 7.977, 7.728], [8.96, 9.13, 11.667], [0.84, 8.941, 5.494], [6.497, 7.837, 10.074], [8.818, 1.886, 13.922], [8.192, 10.103, 10.632], [10.445, 3.062, 10.592], [6.382, 10.398, 5.948], [2.355, 1.893, 8.21], [1.41, 8.246, 11.053], [4.13, 2.842, 10.294], [5.266, 2.007, 11.179], [8.192, 1.866, 6.154], [5.096, 0.239, 13.4], [2.261, 3.598, 6.226], [1.621, 7.374, 9.642], [8.988, 4.465, 5.999], [9.426, 3.348, 13.478], [6.578, 4.558, 12.915], [3.904, 2.377, 24.08], [1.473, 7.548, 20.859], [2.616, 4.13, 24.45], [3.844, 7.642, 17.876], [1.239, 4.129, 22.981], [0.117, 9.379, 22.684], [7.897, 5.872, 22.49], [7.891, 9.374, 22.489], [3.917, 8.096, 20.066], [3.901, 9.377, 24.081], [3.925, 5.877, 18.852], [5.37, 5.878, 22.683], [5.055, 7.627, 24.502], [6.622, 4.142, 20.845], [2.643, 9.377, 22.498], [5.289, 4.393, 19.083], [1.283, 4.107, 20.909], [4.601, 5.38, 15.611], [9.1, 3.919, 20.154], [7.861, 7.626, 24.442], [7.573, 2.332, 18.199], [5.535, 6.944, 16.553], [1.238, 7.63, 22.982], [2.073, 8.63, 18.289], [2.61, 0.627, 24.452], [8.721, 9.455, 20.466], [4.745, 3.991, 17.071], [3.907, 5.877, 24.078], [9.227, 1.106, 20.22], [6.49, 4.129, 22.976], [1.48, 0.828, 20.858], [10.302, 7.63, 24.506], [5.057, 4.128, 24.503], [2.613, 7.63, 24.454], [5.269, 2.37, 19.464], [10.408, 2.722, 17.992], [9.15, 9.377, 24.073], [2.647, 5.881, 22.497], [0.119, 2.38, 22.684], [5.366, 9.379, 22.686], [2.276, 2.468, 19.012], [9.152, 2.378, 24.074], [5.584, 9.314, 19.99], [0.277, 2.554, 19.909], [5.053, 0.628, 24.505], [3.453, 2.135, 20.502], [7.86, 0.63, 24.438], [10.3, 0.628, 24.502], [0.274, 7.506, 18.685], [3.913, 4.188, 20.626], [7.863, 4.131, 24.451], [0.048, 9.426, 19.548], [6.483, 0.629, 22.973], [7.893, 2.386, 22.49], [2.248, 9.406, 20.265], [0.122, 5.88, 22.689], [10.304, 4.127, 24.504], [5.089, 9.257, 18.046], [1.236, 0.629, 22.98], [9.151, 5.876, 24.076], [9.834, 7.348, 16.998], [6.689, 7.784, 20.86], [6.486, 7.629, 22.972], [1.211, 5.752, 18.805], [2.505, 5.698, 20.375], [6.717, 0.306, 13.212], [9.219, 7.302, 20.047], [2.645, 2.375, 22.498], [8.084, 5.663, 20.391], [5.367, 2.379, 22.685], [7.486, 2.283, 20.156], [7.605, 9.513, 18.906], [1.869, 3.948, 16.958], [3.185, 5.016, 14.296], [3.382, 5.203, 11.781], [9.087, 9.823, 13.148], [6.696, 0.457, 20.869], [8.493, 4.296, 16.85], [1.021, 6.662, 14.594], [10.141, 4.097, 14.717], [9.494, 0.353, 17.395], [7.572, 7.703, 17.29], [7.001, 5.508, 18.72], [5.586, 1.181, 17.027], [5.319, 8.684, 15.416], [2.952, 6.601, 16.38], [3.954, 0.149, 20.29]]}, "structure_after_r2SCAN": {"cell_angstrom": [10.5, 10.5, 30.0], "elements": "O O O O O O O O Si O Si O O O Si O Si O O Si O Si O O Si Si Si O O O Si O O O Si O Si O O O Si O O O O O O O O Si Si Si Si O Si O O O O Si O O Si O Si O Si O O O Si Si Hf O O Hf Hf O O O O Hf O O O O O Hf O Hf O O O O Hf O O Hf O Hf O Hf O O O O O O Hf O O O O Hf Hf Hf O Hf O O Hf O O O Hf O Hf O O O Hf Hf O O Hf O Hf O O O Hf O Hf O Ba O Ba O O Ba Ba O Ba Ag O Ba Ag O O", "tags": "001010101101101100101000000111100101010101101000101000101111001110101011212122221212212111121121211212122211222212112122112122122122112111121211111111111111111", "positions_angstrom": [[5.346, 7.885, 5.813], [6.791, 5.822, 6.214], [7.443, 5.372, 10.269], [0.037, 2.566, 7.029], [6.224, 5.984, 12.352], [3.437, 4.273, 8.448], [6.149, 4.367, 14.474], [1.665, 0.792, 6.061], [3.758, 9.687, 10.966], [9.462, 1.772, 10.032], [1.586, 2.216, 6.823], [8.199, 4.206, 12.858], [10.335, 8.673, 10.991], [2.336, 8.826, 7.56], [7.995, 0.949, 9.814], [1.535, 3.17, 10.161], [7.77, 0.373, 6.662], [4.191, 5.452, 6.19], [5.738, 3.489, 11.923], [1.474, 7.513, 8.036], [4.677, 1.434, 12.66], [8.383, 5.905, 6.483], [7.542, 0.557, 8.258], [5.347, 9.317, 8.01], [9.937, 8.491, 6.273], [5.214, 8.133, 9.124], [2.143, 9.734, 6.198], [10.426, 2.974, 12.179], [2.141, 9.637, 11.045], [3.951, 8.334, 10.047], [8.04, 0.231, 13.888], [5.153, 6.782, 8.209], [8.458, 3.424, 8.349], [4.557, -0.242, 14.766], [2.932, 2.97, 9.263], [4.406, 9.284, 12.4], [5.375, 6.476, 6.612], [8.233, 7.59, 11.857], [8.534, 5.994, 8.108], [4.549, 0.451, 10.397], [9.028, 3.075, 6.851], [6.758, 1.738, 10.495], [9.852, 4.476, 10.085], [8.937, 9.77, 6.363], [1.746, 7.197, 12.217], [9.098, 7.178, 5.737], [3.725, 9.862, 5.758], [1.899, 6.135, 7.256], [7.783, -0.022, 15.433], [8.52, 4.809, 9.219], [7.092, 6.701, 11.154], [2.922, 4.879, 7.017], [5.168, 9.394, 6.381], [10.449, 7.977, 7.728], [8.937, 9.058, 11.637], [0.84, 8.941, 5.494], [6.381, 7.782, 10.186], [8.586, 1.77, 13.72], [8.196, 10.035, 10.59], [10.434, 3.016, 10.558], [6.382, 10.398, 5.948], [2.355, 1.893, 8.21], [1.356, 8.183, 11.026], [4.115, 2.824, 10.299], [5.242, 1.949, 11.171], [8.192, 1.866, 6.154], [5.068, -0.008, 13.279], [2.261, 3.598, 6.226], [1.6, 7.305, 9.628], [8.988, 4.465, 5.999], [9.358, 3.172, 13.395], [6.58, 4.415, 12.914], [3.614, 1.692, 23.932], [1.191, 6.863, 20.705], [2.325, 3.445, 24.302], [3.564, 6.999, 17.764], [0.949, 3.444, 22.832], [-0.174, 8.694, 22.536], [7.606, 5.187, 22.342], [7.601, 8.689, 22.341], [3.63, 7.421, 19.928], [3.611, 8.692, 23.933], [3.687, 5.224, 18.725], [5.08, 5.193, 22.535], [4.765, 6.942, 24.354], [6.325, 3.487, 20.696], [2.353, 8.692, 22.35], [5.015, 3.716, 18.913], [1.006, 3.421, 20.758], [4.399, 4.859, 15.459], [8.818, 3.252, 20.037], [7.571, 6.941, 24.294], [7.292, 1.72, 18.115], [5.223, 6.48, 16.348], [0.948, 6.945, 22.834], [1.799, 7.985, 18.141], [2.32, -0.058, 24.304], [8.421, 8.757, 20.323], [4.522, 3.375, 16.876], [3.616, 5.192, 23.93], [8.947, 0.442, 20.06], [6.2, 3.444, 22.827], [1.193, 0.161, 20.711], [10.011, 6.945, 24.358], [4.767, 3.443, 24.355], [2.323, 6.945, 24.306], [4.973, 1.698, 19.338], [10.118, 2.07, 17.834], [8.859, 8.692, 23.925], [2.356, 5.196, 22.349], [-0.171, 1.694, 22.536], [5.075, 8.694, 22.537], [1.991, 1.783, 18.845], [8.861, 1.693, 23.926], [5.297, 8.648, 19.864], [-0.022, 1.897, 19.75], [4.762, -0.056, 24.357], [3.152, 1.467, 20.354], [7.569, -0.055, 24.29], [10.01, -0.057, 24.354], [0.008, 6.85, 18.575], [3.62, 3.504, 20.465], [7.572, 3.446, 24.303], [-0.229, 8.747, 19.448], [6.192, -0.056, 22.825], [7.603, 1.701, 22.342], [1.96, 8.746, 20.137], [-0.168, 5.195, 22.541], [10.014, 3.442, 24.356], [4.787, 8.617, 17.934], [0.946, -0.056, 22.832], [8.861, 5.191, 23.928], [9.571, 6.892, 16.881], [6.413, 7.109, 20.711], [6.195, 6.944, 22.824], [0.949, 5.087, 18.638], [2.235, 5.015, 20.223], [6.678, -0.076, 13.07], [8.93, 6.615, 19.894], [2.354, 1.69, 22.35], [7.788, 4.986, 20.235], [5.077, 1.694, 22.537], [7.202, 1.617, 20.046], [7.333, 8.848, 18.753], [1.611, 3.271, 16.795], [3.232, 4.821, 13.901], [3.553, 5.41, 11.515], [9.117, 9.746, 13.109], [6.418, -0.226, 20.725], [8.165, 3.568, 16.646], [0.919, 6.187, 14.438], [10.093, 3.765, 14.699], [9.296, -0.346, 17.314], [7.326, 7.013, 17.003], [6.726, 4.834, 18.548], [5.374, 0.528, 16.988], [5.016, 8.237, 15.213], [2.698, 5.87, 16.289], [3.666, -0.527, 20.169]]}, "run_times": ["melt and quench of 2 cells with the learned potential PET-MAD, 64 runs (159 atoms): 2,078 to 5,082 s each on 4 vCPUs (AMD EPYC, Intel Xeon).", "r²SCAN relaxation, 126 runs (159 atoms): 127 to 819 s each on 16 vCPUs (AMD EPYC, Intel Xeon).", "HSE06 single point, 4 runs (159 atoms): 568 to 1,014 s each on 16 vCPUs (AMD EPYC, Intel Xeon)."]}